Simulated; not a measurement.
{"material": "amorphous Sb₃₉Te₆₁", "family": "selector and phase-change alloys", "design": {"base": "Sb", "second": "Te", "second_percent": 61, "third": null, "third_percent": 0, "fourth": null, "fourth_percent": 0}, "nominal_atomic_percent": {"Sb": 39.0, "Te": 61.0}, "method": "One cell of this glass, which learned potentials quenched from the melt and DFT then relaxed. One cell's values scatter about the glass's. The melts were cooled under a load, which was chosen to bring six trial glasses near their measured densities. So fast a quench leaves more disorder than a real glass has, and the composition may really crystallise or unmix. VASP then calculated the cells in r²SCAN+rVV10 at one k-point, without spin. A cell counts as relaxed if no force is over 0.15 eV/Å. A learned potential proposes how the ions follow a strain or a field, and directions in which it slides are pinned. That can leave one cell's modulus a fifth too high. The moduli are Voigt's averages, an upper bound. Neighbours are counted within 0.4 Å of the sum of their covalent radii but not across four-membered rings, and their means are over the atoms. The mean bond length averages each kind of bond's median. The formation energy is from the elements' crystals and molecules, whose runs had their own cutoff and k-meshes, with no correction. The electrons' responses are plain r²SCAN's. The spectrum is of independent electrons on a finer mesh, with the empty bands raised by HSE06's shift. Tauc's line is fitted where α is 100,000 to 400,000 per cm. The index is at 1550 nm, from that spectrum alone. The index leaves out the defects' absorption, below the Tauc gap or under 0.25 eV in r²SCAN. A nearly gapless cell's index can be a fifth from the others'.", "check_against_measurements": {"summary": "Against measurements on chalcogenide films and glasses, this method's mean error, and its root-mean-square error in a change, were: density 3% low and 4% (32 cases, and 1 with no value); Young's modulus 14% low and 20% (32 cases); index 7% high and 11% (18 cases); dielectric constant κ 4% high and 24% (8 cases, and 2 with no value); Tauc gap 22% low and 29% (27 cases). Over amorphous materials of all sorts, they were 1% high and 2% for 50 bond lengths, and 1% high and 13% for 53 coordination numbers. Between like materials the Tauc gap did no better than predicting no change. There were too few cases to judge dielectric constant κ. No formation energy or thermal conductivity was compared.", "properties": {"density": {"bar": "met", "least_change_taken_as_resolved": "10%"}, "Young's modulus": {"bar": "missed, with an error in a change of 20%, against a bar of 13% and 44% for predicting no change", "least_change_taken_as_resolved": "22%"}, "refractive index": {"bar": "missed, with an error in a change of 11%, against a bar of 3.5% and 22% for predicting no change", "least_change_taken_as_resolved": "13%"}, "mean bond length": {"bar": "missed, with an error in a change of 2.7% among films, against a bar of 2% and 22% for predicting no change", "least_change_taken_as_resolved": "4%"}, "mean coordination number": {"bar": "missed, with an error in a change of 13% (15% among films), against a bar of 10% and 69% for predicting no change", "least_change_taken_as_resolved": "17%"}}, "failed": {"Tauc gap, between like materials": "an error in a change of 29%, against a bar of 9% and 24% for predicting no change"}}, "atoms_in_the_cell": {"Sb": 40, "Te": 62}, "density_g_per_cm3": 5.885, "youngs_modulus_gpa": 23.946, "mean_coordination": 2.765, "mean_bond_length_angstrom": 2.923, "formation_energy_ev_per_atom": 0.014, "refractive_index": 5.58, "tauc_gap_ev": 0.488, "bulk_modulus_gpa": 19.259, "shear_modulus_gpa": 9.262, "hse06_gap_between_levels_at_gamma_ev": 0.801, "failures": ["It gave no response to a field. Its Born charges missed their sum rule by over 0.1 e an atom, as a stalled run's can, and it is left out."], "structure_from_the_learned_potential": {"cubic_cell_side_angstrom": 15.1, "positions_angstrom": {"Sb": [[8.658, 5.645, 6.723], [4.652, 11.503, 5.436], [12.607, 14.339, 3.868], [3.031, 6.085, 0.516], [15.076, 14.22, 9.119], [15.035, 8.87, 14.215], [14.687, 4.22, 0.029], [7.226, 12.113, 12.334], [11.874, 9.718, 3.733], [11.828, 6.658, 12.816], [7.258, 1.303, 10.427], [8.465, 12.045, 4.411], [11.48, 5.7, 4.109], [13.815, 2.081, 5.445], [5.952, 9.894, 1.337], [5.312, 3.831, 6.804], [2.852, 3.332, 10.194], [5.935, 4.626, 13.18], [11.879, 1.916, 13.075], [4.38, 14.389, 2.169], [2.367, 10.292, 8.488], [7.081, 2.226, 3.484], [0.38, 14.758, 1.913], [10.824, 14.035, 7.545], [2.368, 4.458, 4.125], [7.174, 7.944, 9.421], [2.492, 5.604, 8.374], [9.073, 12.506, 1.575], [14.685, 8.007, 10.091], [14.761, 1.887, 8.256], [12.059, 14.906, 15.081], [12.372, 11.399, 12.157], [11.843, 7.48, 1.773], [7.919, 0.345, 14.585], [0.987, 12.939, 4.812], [4.165, 13.77, 10.02], [7.242, 8.432, 13.494], [15.087, 8.005, 5.818], [14.784, 3.852, 10.77], [11.489, 5.994, 8.687]], "Te": [[8.775, 5.374, 9.741], [2.513, 7.808, 10.166], [14.497, 9.907, 7.847], [3.17, 3.962, 13.188], [14.608, 7.06, 1.661], [14.49, 4.53, 4.193], [13.719, 1.861, 1.626], [11.959, 9.428, 14.218], [1.718, 0.631, 4.229], [8.984, 13.689, 10.667], [2.479, 3.382, 1.518], [5.779, 1.775, 0.871], [14.951, 6.246, 12.711], [14.68, 10.051, 3.803], [5.703, 3.803, 9.96], [7.832, 13.234, 8.01], [5.97, 6.671, 6.934], [0.065, 10.456, 11.577], [8.798, 2.439, 12.963], [9.731, 0.768, 1.647], [9.181, 3.767, 2.393], [8.994, 6.293, 13.835], [10.102, 13.181, 13.501], [0.012, 11.58, 0.478], [13.407, 13.192, 6.294], [3.125, 11.689, 3.052], [4.682, 10.809, 11.576], [2.332, 2.228, 7.428], [11.98, 12.135, 1.974], [11.36, 3.258, 6.392], [8.713, 9.81, 11.488], [11.786, 4.207, 14.905], [10.032, 11.048, 8.129], [5.423, 10.451, 8.909], [5.671, 0.271, 8.113], [10.0, 14.831, 4.946], [14.129, 13.34, 13.34], [2.432, 14.971, 15.075], [1.885, 15.039, 11.055], [2.99, 8.969, 6.118], [7.943, 2.836, 6.609], [6.575, 9.729, 4.076], [14.89, 2.062, 13.098], [14.744, 5.529, 8.065], [8.791, 9.734, 0.961], [2.901, 8.926, 14.201], [11.349, 1.518, 8.659], [5.374, 7.064, 11.839], [8.553, 8.988, 7.017], [5.414, 0.111, 12.234], [11.661, 8.308, 10.332], [12.779, 14.569, 10.843], [2.858, 7.108, 3.256], [6.031, 12.684, 0.521], [5.849, 6.027, 0.638], [2.629, 11.763, 14.604], [5.455, 4.48, 3.944], [11.922, 4.17, 10.874], [6.343, 13.892, 4.602], [8.657, 6.314, 3.698], [12.117, 7.699, 6.023], [2.553, 13.134, 7.173]]}}, "structure_relaxed_by_dft": {"cubic_cell_side_angstrom": 15.336, "positions_angstrom": {"Sb": [[8.721, 5.755, 6.727], [4.752, 11.6, 5.57], [12.713, 14.623, 4.002], [3.149, 6.273, 0.537], [0.001, 14.326, 9.204], [15.302, 8.954, 14.288], [14.835, 4.307, 15.228], [7.537, 12.295, 12.528], [12.094, 9.783, 3.727], [12.0, 6.845, 12.984], [7.24, 1.429, 10.706], [8.669, 12.087, 4.415], [11.53, 5.816, 4.272], [14.009, 2.221, 5.668], [6.142, 10.123, 1.245], [5.413, 3.706, 7.014], [2.827, 3.414, 10.461], [5.978, 4.825, 13.488], [12.0, 1.897, 13.242], [4.486, 14.627, 2.285], [2.435, 10.361, 8.682], [7.491, 2.135, 3.603], [0.45, 15.078, 2.048], [11.149, 14.086, 7.688], [2.204, 4.879, 4.215], [7.227, 8.153, 9.431], [2.56, 5.71, 8.592], [9.25, 12.8, 1.627], [14.969, 8.129, 10.235], [14.995, 1.818, 8.473], [12.256, 15.105, 15.296], [12.541, 11.672, 12.373], [12.007, 7.462, 1.807], [8.117, 0.378, 14.922], [1.185, 13.384, 4.942], [4.266, 14.012, 10.246], [7.463, 8.595, 13.602], [15.292, 8.277, 5.916], [14.886, 3.884, 10.866], [11.704, 6.066, 8.843]], "Te": [[9.002, 5.625, 9.714], [2.589, 7.925, 10.378], [14.81, 10.143, 8.026], [3.232, 4.227, 13.499], [14.734, 6.859, 1.628], [14.57, 4.651, 4.236], [14.0, 1.86, 1.538], [12.256, 9.509, 14.454], [1.841, 0.791, 4.299], [8.935, 14.006, 10.714], [2.317, 3.699, 1.653], [5.992, 1.744, 1.039], [15.166, 6.347, 12.791], [14.874, 10.2, 3.754], [5.636, 3.886, 10.329], [7.804, 13.673, 8.128], [6.029, 6.619, 6.967], [0.106, 10.532, 11.837], [8.823, 2.495, 13.268], [10.025, 0.934, 1.64], [9.305, 3.97, 2.394], [9.211, 6.47, 14.005], [10.397, 13.368, 13.69], [0.032, 11.709, 0.361], [13.579, 13.244, 6.295], [3.157, 11.941, 3.253], [4.929, 11.159, 11.666], [2.385, 2.199, 7.772], [12.122, 12.425, 2.104], [11.55, 3.264, 6.651], [8.871, 9.978, 11.507], [11.942, 4.157, 15.024], [9.999, 11.271, 8.047], [5.55, 10.606, 9.015], [5.726, 0.447, 8.316], [10.129, 14.925, 5.139], [14.388, 13.462, 13.638], [2.527, 15.118, 0.15], [1.863, 15.087, 11.223], [2.97, 9.004, 6.278], [8.106, 2.917, 6.745], [6.674, 9.888, 3.997], [14.973, 2.019, 13.061], [15.108, 5.742, 8.103], [8.967, 10.07, 0.867], [2.987, 9.017, 14.161], [11.633, 1.377, 8.818], [5.594, 7.204, 11.971], [8.463, 9.212, 6.984], [5.417, 0.12, 12.45], [11.919, 8.417, 10.477], [12.971, 14.434, 10.782], [2.856, 7.411, 3.283], [6.086, 12.967, 0.607], [5.971, 6.277, 0.702], [2.695, 11.736, 14.853], [5.18, 3.651, 4.18], [12.017, 4.179, 11.003], [6.568, 13.899, 4.882], [8.712, 6.469, 3.658], [12.186, 7.954, 6.13], [2.76, 13.264, 7.249]]}}, "run_times": ["melt and quench on a learned NEP in LAMMPS, and an anneal on PET-MAD-S 1.6, 6 runs (98 to 102 atoms): 1,410 to 1,587 s each on 4 vCPUs (AMD EPYC).", "r²SCAN+rVV10 relaxation in VASP, 6 runs (98 to 102 atoms): 662 to 2,867 s each on 16 vCPUs (AMD EPYC, Intel Xeon).", "r²SCAN response to a field in VASP, with no result, 3 runs: 54 to 8,787 s each on 16 vCPUs (AMD EPYC, Intel Xeon).", "r²SCAN+rVV10 elastic constants in VASP, 6 runs (98 to 102 atoms): 839 to 1,548 s each on 16 vCPUs (AMD EPYC, Intel Xeon).", "HSE06 levels in VASP, 4 runs (98 to 102 atoms): 148 to 190 s each on 16 vCPUs (AMD EPYC, Intel Xeon).", "r²SCAN optical spectrum in VASP, 4 runs (98 to 102 atoms): 566 to 1,087 s each on 16 vCPUs (AMD EPYC).", "r²SCAN response to a field in VASP (102 atoms): 5,180 s on 16 vCPUs (Intel Xeon)."]}